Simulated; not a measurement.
{"formula": "NbCrMnGa", "space_group": "F-43m", "property": "magnetic moments under pressure", "method": {"name": "r²SCAN, from cells of slightly less and more volume with the shape and atoms relaxed, at 0 K", "program": "dft", "known_error": "In our tests of r²SCAN on three strongly magnetic metals, the net moment's fall with pressure was within 12% of the measured one in two of them, but three times too small in YFe₂, and in 29 crystals whose d ln m/d ln V was 1 or more, another meta-GGA found no magnetic order in half, and typically differed by a factor of two in the rest."}, "notes": ["r²SCAN can give V, Cr or Mn moments that are too large, or that the real metal lacks, and may then make it far too soft. In one test, on ten metals in which a third or more of the atoms were of those elements and had at least 1 μB, three bulk moduli were 24 to 43% below the measured ones, and the rest within 18%.", "The remaining notes are on the crystal's structure and ground state.", "r²SCAN puts the magnetic metals Cr, Fe and Co too low in energy beside many of their compounds, so one that has been made can seem unstable, most of all where that element is among its competing phases.", "r²SCAN can give a metal moments that are too large, or that the real one lacks, and can choose the wrong order."], "structure": {"cell": {"a": 6.044}, "sites": [["Nb", "4a", 0, 0, 0], ["Cr", "4c", 0.25, 0.25, 0.25], ["Mn", "4d", 0.75, 0.75, 0.75], ["Ga", "4b", 0.5, 0.5, 0.5]], "relaxed_in": "r²SCAN", "starting_structure": "a calculated one from the Open Quantum Materials Database"}, "values": {"log_moment_slope_with_log_volume": 1.01, "hydrostatic_bulk_modulus_GPa": 176}, "ground_state": {"method": "r²SCAN", "program": "dft", "energy_above_hull_meV_per_atom": 126, "magnetic_order": "ferrimagnetic"}, "notes_on_the_results": {"notes": ["With 2% less and more volume (steps of 0.02 in ln V), and the shape and atoms relaxed, in the same magnetic order, the pressure changes by +3.70 and −3.33 GPa, which is a bulk modulus of 176 GPa.", "The integral of the spin density's size, which is 1.19 μB per atom, changes by −1.93% when squeezed and by +2.11% when stretched, so d ln m/d ln V is 1.01. The net moment doesn't change."]}, "run_times": {"this_property": ["r²SCAN relaxation in a fixed cell, 3 runs (4 atoms, 9×9×9 k-mesh, spin-polarised, 1 step): 13 to 22 s each on 4 vCPUs (Intel Xeon), summing to 48 s."]}}